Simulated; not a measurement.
{"formula": "BaFe2Nb4O14", "space_group": "P-1", "property": "altermagnetism and spin splitting", "method": {"name": "r²SCAN+U (U = 2.5 eV on Fe)", "program": "dft", "known_error": "Its classing of a given order agreed with a second analysis for all 137 antiferromagnets in our tests, so it is as sure as the calculated order and structure."}, "notes": ["These values belong to the calculated collinear order, which may well not be the real one, and another order would have others.", "The remaining notes are on the crystal's structure and ground state.", "In our tests on oxides, the gap in r²SCAN with a U missed measured ones by 0.5 eV on average, and was about as often too wide as too narrow.", "r²SCAN+U can choose the wrong magnetic order, or give one to a crystal that really has none."], "values": {"is_altermagnet": false, "largest_spin_moment_within_a_sphere_μB": 4.01}, "structure": {"cell": {"a": 6.525, "b": 6.722, "c": 8.925, "alpha": 109.93, "beta": 99.2, "gamma": 98.13}, "sites": [["Ba", "1a", 0, 0, 0], ["Fe", "2i", 0.299, 0.6296, 0.7832], ["Nb", "2i", 0.2975, 0.5001, 0.3573], ["Nb", "2i", 0.4664, 0.1621, 0.7992], ["O", "2i", 0.0135, 0.426, 0.2684], ["O", "2i", 0.281, 0.9028, 0.7413], ["O", "2i", 0.3089, 0.367, 0.8428], ["O", "2i", 0.3316, 0.4614, 0.5575], ["O", "2i", 0.3266, 0.7986, 0.0197], ["O", "2i", 0.3701, 0.2891, 0.1903], ["O", "2i", 0.3814, 0.786, 0.3554]], "relaxed_in": "r²SCAN+U (U = 2.5 eV on Fe)", "starting_structure": "a calculated one from the Materials Project"}, "ground_state": {"method": "r²SCAN+U", "program": "dft", "energy_above_hull_meV_per_atom": 147, "magnetic_order": "antiferromagnetic"}, "notes_on_the_results": {"notes": ["In the calculated order, spins are opposed in all of the Fe–Fe pairs at 5.15 Å and in all at 5.25 Å. The real crystal's pattern can be another.", "It isn't an altermagnet, since a translation takes one spin's atoms to the other's, which makes the two spins' bands the same at every k-point. None of the orders that were searched is one."]}}